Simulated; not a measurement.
{"formula": "Ca5PtAu4", "space_group": "P4/mmm", "property": "electric field gradients and quadrupole couplings", "method": {"name": "r²SCAN", "program": "dft", "known_error": "In our tests on 74 crystals, 83 quadrupole couplings of various elements lay typically 10% from the measured ones, and within 25% four times in five, though small ones can be far off."}, "notes": ["Spin–orbit coupling is left out, which can move the gradients at and beside Pt and Au. In our tests it moved some heavy elements' by next to nothing, and Bi's in Bi₂Se₃ by over half."], "caution": "Some of these results are doubtful; see the notes after them.", "values": {"sites": null}, "structure": {"cell": {"a": 3.572, "c": 17.957}, "sites": [["Ca", "1a", 0, 0, 0], ["Ca", "2g", 0, 0, 0.2033], ["Ca", "2g", 0, 0, 0.4072], ["Pt", "1d", 0.5, 0.5, 0.5], ["Au", "2h", 0.5, 0.5, 0.1015], ["Au", "2h", 0.5, 0.5, 0.3047]], "relaxed_in": "r²SCAN", "starting_structure": "a calculated one from the Alexandria database"}, "ground_state": {"method": "r²SCAN", "program": "dft", "energy_above_hull_meV_per_atom": 41, "magnetic_order": "none"}, "notes_on_the_results": {"notes": ["The gradients are for atoms at rest. Vzz is the tensor's principal value of largest size, in 10²¹ V/m², and η its asymmetry. C_Q is the size of eQVzz/h, for ¹⁹⁷Au, which has spin 3/2 and Q = +547 mb (Stone, IAEA, INDC(NDS)-0833, 2021). A site's number counts its element's sites in the structure's order. None is given as a value, since a gradient at Au didn't settle.", "At Au1, Vzz = +2.56 along c and η = 0, so ¹⁹⁷Au has C_Q = 33.9 MHz and its NQR line at 16.9 MHz. A coarser mesh of k-points changes it by 18%.", "The gradient at Au2 didn't settle, since its Vzz of about −0.79 changes by 0.32 on a coarser mesh of k-points.", "By Löwdin's projections, Au1's d orbitals hold 9.71 electrons, and dxy + dx²−y² − (dxz + dyz)/2 − dz² is 0.00, with z along the axis of Vzz. These counts move charge from anions to cations, so they compare only between sites with like neighbours, and to about 0.03 electron. A positive imbalance makes Vzz more positive, but uneven p orbitals, which aren't counted, often outweigh it.", "Vzz at other sites: Ca1 −0.44, Ca2 −0.43, Ca3 +0.62, Pt −3.86.", "At another element's site that isn't called unsure, a coarser mesh of k-points may change the gradient by up to a quarter, or by 0.04 × 10²¹ V/m² where it is small."]}, "run_times": {"this_property": ["r²SCAN single point with electric field gradients, 2 runs (10 atoms, 800 eV cutoff): 31 s (900 k-points) and 46 s (1,734 k-points) on 16 vCPUs (AMD EPYC).", "r²SCAN single point (10 atoms, 392 k-points): 36 s on 4 vCPUs (AMD EPYC).", "Together these used 23 vCPU-minutes."]}}